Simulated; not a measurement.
{"formula": "MgAl2Te4", "space_group": "I-4", "property": "surface energy and band edges", "of": {"face": "(1 0 0)", "termination": "Te, with half a plane of Te at 0.15 Å and MgAl2 at 1.67 Å beneath it as cut"}, "method": {"name": "r²SCAN+rVV10 on a slab, with HSE06 for the band edges that are marked so", "program": "dft", "known_error": "In our tests on ten faces, ionisation energies were on average 0.4 eV off in HSE06 and 0.8 in r²SCAN, and up to 1.1 and 1.7 too low (MgO), and seven faces' affinities 0.3 and 0.4 eV off on average, and up to 0.9 and 1.2; the surface energy is untested."}, "notes": ["The band edges are the crystal's own, and leave out the face's states in the gap.", "The cut isn't flat, but goes round some atoms.", "The cut breaks 2.7 Al–Te (2.63 Å) and 2.7 Mg–Te (2.80 Å) bonds per nm², for the two new faces together.", "The slab is bare and stoichiometric. A learned potential (PET-OMat) chose its cut and starting positions, from which r²SCAN+rVV10 relaxed it, with its middle held. A reconstruction may have been missed.", "The remaining notes are on the crystal's structure and ground state.", "The gap in r²SCAN+rVV10 is typically 20 to 30% too narrow, by our tests.", "With spin–orbit coupling a gap in r²SCAN+rVV10 is usually too narrow, so it needn't be nearer the real one than the gap without."], "caution": "The crystal's structure or ground state is in some doubt; see the notes after the results.", "structure": {"cell": {"a": 6.194, "c": 11.756}, "sites": [["Mg", "2a", 0, 0, 0], ["Al", "2b", 0, 0, 0.5], ["Al", "2c", 0, 0.5, 0.25], ["Te", "8g", 0.23, 0.2462, 0.6359]], "relaxed_in": "r²SCAN+rVV10", "starting_structure": "a calculated one, made by putting other elements into a structure from the Materials Project or the Crystallography Open Database and relaxing it with the learned potential PET-OMat", "slab": {"atoms": 42, "thickness_A": 18.6, "surface_cell": {"a": 6.19, "b": 11.76, "gamma": 90.0}}}, "values": {"surface_energy_J_per_m2": 0.57, "ionisation_energy_eV": 6.46, "electron_affinity_eV": 3.88, "ionisation_energy_hse06_eV": 6.69, "electron_affinity_hse06_eV": 3.76, "gap_at_face_eV": 1.58, "filled_surface_states_above_valence_top_eV": 0.82, "empty_surface_states_below_conduction_bottom_eV": 0.17, "tensile_surface_stress_averaged_over_directions_N_per_m": 0.0, "outer_atoms_move_out_from_slab_middle_A": {"Te": 0.19}}, "ground_state": {"method": "r²SCAN+rVV10", "program": "dft", "energy_above_hull_meV_per_atom": 0, "magnetic_order": "none"}, "notes_on_the_results": {"notes": ["The values leave out spin–orbit coupling, which takes the crystal's gap from 2.58 to 2.32 eV, and can move both band edges.", "The remaining notes are on the crystal's structure and ground state.", "Learned potentials relaxed some other structures of this formula and put them higher, and DFT didn't calculate them, so one may still be lower."]}, "run_times": {"this_property": ["The learned potential PET-OMat, first guess at the structure, which DFT may not use (7 atoms): 6 s on 4 vCPUs (AMD EPYC).", "The learned potential PET-OMat, screening and relaxations of candidate slabs, 5 runs (at most 128 atoms): from 59 s (1 face) to 4.3 min (13 faces) on 16 vCPUs (AMD EPYC), summing to 9.7 min.", "r²SCAN+rVV10 single point, 19 runs: from 26 s (28 atoms, 8 k-points, cell with vacuum) to 4.0 min (42 atoms, 49 k-points, cell with vacuum) on 16 vCPUs (Intel Xeon), summing to 29 min.", "r²SCAN+rVV10 single point, 6 runs: from 14 s (7 atoms, 54 k-points) to 42 s (28 atoms, 4 k-points, cell with vacuum) on 4 vCPUs (Intel Xeon), summing to 2.4 min.", "r²SCAN+rVV10 relaxation in a fixed cell, 5 runs (cell with vacuum): from 42 s (28 atoms, 6 k-points, 5 steps) to 4.3 min (56 atoms, 25 k-points, 6 steps) on 16 vCPUs (Intel Xeon), summing to 8.8 min.", "r²SCAN+rVV10 single point with band energies, 2 runs (cell with vacuum): 61 s (42 atoms, 8 k-points, bands at 14 k-points) and 5.4 min (56 atoms, 49 k-points, bands at 20 k-points) on 16 vCPUs (Intel Xeon).", "r²SCAN+rVV10 single point with band energies, 2 runs (7 atoms, bands at 1 k-point): 6 s (32 k-points) and 11 s (4×4×4 k-mesh) on 4 vCPUs (Intel Xeon).", "HSE06 single point with band energies (7 atoms, 4×4×4 k-mesh, bands at 3 k-points): 46 s on 16 vCPUs (Intel Xeon).", "HSE06 single point, 2 runs (cell with vacuum): 90 s (28 atoms, 4 k-points) and 7.0 min (42 atoms, 9 k-points) on 16 vCPUs (Intel Xeon).", "Together these used 17 vCPU-hours.", "These runs were for 6 cuts of its faces together."]}}